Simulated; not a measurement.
{"formula": "CaMg2Al2", "space_group": "I4/mmm", "property": "orbital make-up of the electronic states", "method": {"name": "r²SCAN, with Löwdin's projections of the states", "program": "our DFT code", "known_error": "In our tests on 61 crystals, our DFT code and VASP agreed within 0.05 eV on a centre and 1 point on a share nine times in ten, but another choice of orbitals often changes a share by 10 to 60% of itself, and typically moves a centre by 0.1 eV, or by 0.3 for an early metal's d and 0.7 for a metal's p."}, "notes": ["Our DFT code projects the states on free atoms' orbitals, made orthogonal by Löwdin's method, and our own script averages over energy, so counts and shares are approximate.", "A shell's centre is the mean energy of the middle 80% of its filled states, over all its element's atoms, and its marks are the means around their 10% and 90% points. Its count includes its share of the bonds, so a formally empty shell has one too.", "Energies are from the Fermi level, and states are counted down to −17 eV. A shell may have gaps between its marks, so its centre is a mean and needn't be a level. Weight in a distant band can pull a mark far out, and the centre too.", "Densities of states are of both spins, and are converged to about 5%, except beside narrow peaks and in dips. Those at the Fermi level are averaged over about 0.1 eV, so beside a steep edge they take in its tail.", "The rest of the states lies in shells that aren't named, such as most elements' outer s, or in no orbital, as between the atoms. Most metals' empty p shells aren't projected on, so their neighbours' counts and shares take in part of that weight.", "The empty d shell of Ca is projected on for the shares, and not for the counts.", "The d shell of Ca is wide enough to take in part of the neighbours' states, so its weight at the Fermi level can be too high."], "values": {"filled_shells": {"Al 3p": {"electrons_per_atom": 3.3, "centre_eV": -1.8, "lower_mark_eV": -4.4, "upper_mark_eV": -0.3}}, "states_at_the_fermi_level_per_eV_per_atom": 0.47, "mean_states_per_eV_per_atom_in_ranges_from_the_fermi_level": {"−1.5 to 0 eV": 0.54, "−0.3 to 0 eV": 0.51, "0 to 0.3 eV": 0.39, "0 to 1.5 eV": 0.35}, "shares_at_the_fermi_level_percent": {"Al 3p": 67, "Ca 3d": 18, "the rest": 15}, "states_at_the_fermi_level_per_eV_per_atom_of_its_element": {"Ca 3d": 0.44, "Al 3p": 0.79}}, "structure": {"cell": {"a": 4.412, "c": 12.386}, "sites": [["Ca", "2a", 0, 0, 0], ["Mg", "4d", 0, 0.5, 0.25], ["Al", "4e", 0, 0, 0.3969]], "relaxed_in": "r²SCAN", "starting_structure": "a calculated one from the Alexandria database"}, "ground_state": {"method": "r²SCAN", "program": "our DFT code", "energy_above_hull_meV_per_atom": 95, "magnetic_order": "none"}, "notes_on_the_results": {"notes": ["Within 1.5 eV of the Fermi level the density of states, per eV and atom and averaged over about 0.1 eV, is highest (0.60) at −0.60 eV. Within 1.5 eV of the Fermi level it is lowest (0.23) at +0.50 eV."]}, "run_times": {"this_property": ["Our DFT code, r²SCAN single point with density of states, 2 runs (5 atoms, 9×9×9 k-mesh, 16×16×16 k-mesh for the density of states): 8 s each on 16 vCPUs (AMD EPYC).", "Of these, the runs added for the analysis of the shells (methods run: r²SCAN) used 2.1 vCPU-minutes.", "Of these, the runs added for the analysis of the Fermi level (methods run: r²SCAN) used 2.1 vCPU-minutes.", "A calculation may also rest on runs that weren't added for it."]}}